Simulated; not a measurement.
{"formula": "CsCe2CuTeSe3", "space_group": "Cmcm", "property": "magnetic ordering temperature, exchange couplings and magnons", "method": {"name": "r²SCAN+rVV10 fit to collinear orders' energies, with a classical Monte Carlo", "program": "The DFT code and UppASD 6.0.2", "known_error": "Our tests had too few crystals with such spins to give its error."}, "notes": ["These values belong to the calculated collinear order, which may well not be the real one, and another order would have others.", "The couplings are from the energies of collinear orders, with the relaxed crystal held. 17 runs were made, in cells of up to 32 atoms. The k-meshes have 18 to 48 points.", "The Curie–Weiss temperature is much rougher than an ordering temperature, and can have the wrong sign where couplings compete.", "With the same couplings, quantum spins S would have mean-field and Curie–Weiss temperatures (S + 1)/S times as large as these classical ones.", "The remaining notes are on the crystal's structure and ground state.", "r²SCAN leaves the 4f electron of trivalent Ce at the Fermi level, which can make an insulator a metal. A partly filled 4f shell has several states in r²SCAN, and a calculation can end in one that is up to 0.1 eV per atom above the lowest.", "Beside the open 4f shell of trivalent Ce, Eu or Yb, the gap in r²SCAN+rVV10 usually opens at the 4f levels, and was 4 to 8 times too narrow in our tests on five oxides.", "r²SCAN+rVV10 can choose the wrong magnetic order, or give one to a crystal that really has none."], "caution": "Some of these results are doubtful; see the notes after them.", "structure": {"cell": {"a": 4.362, "b": 15.327, "c": 14.752}, "sites": [["Cs", "4c", 0, 0.0993, 0.25], ["Ce", "8f", 0, 0.3568, 0.0637], ["Cu", "4c", 0, 0.8307, 0.25], ["Te", "4a", 0, 0, 0], ["Se", "4c", 0, 0.4141, 0.25], ["Se", "8f", 0, 0.2623, 0.6136]], "relaxed_in": "r²SCAN+rVV10", "starting_structure": "a calculated one from the Open Quantum Materials Database"}, "values": {"neel_temperature_K": null}, "ground_state": {"method": "r²SCAN+rVV10", "program": "dft", "energy_above_hull_meV_per_atom": 0, "magnetic_order": "antiferromagnetic"}, "notes_on_the_results": {"notes": ["Because of the f moments of Ce, none of the figures below is given as a value.", "They are fitted to E = −Σ J e·e over pairs of unit vectors, so a positive J favours parallel spins. There are 9 couplings, out to 8.6 Å, which take in those of longer bonds. Of the couplings, 1 is too small to tell from none, and taken as none. The fit has no separate term for one bond within that reach, at 7.55 Å, so its coupling is either missing or taken in by others. The model lacks a coupling between spins two steps apart along a row of neighbours, at 8.7 Å, which no order in a merely doubled cell can show. The fit misses the energies by 0.01 meV per spin, where those energies span 1.7 meV per spin. The spins are Ce 1.0 μB, by the orders' net moments. Spin–orbit coupling is left out, and the functional describes the f moments of Ce badly, so what follows may be far from the truth.", "The chief couplings in meV, each with the first atom's number of such neighbours and how their spins lie: Ce–Ce −0.20 (2 at 4.36 Å, opposed), −0.18 (2 at 4.36 Å, parallel), −0.20 (1 at 4.78 Å, opposed), −0.50 (1 at 5.50 Å, opposed), −0.28 (2 at 6.47 Å, opposed), +0.02 (2 at 7.02 Å, opposed), −0.02 (4 at 8.36 Å, parallel), 0.00 (2 at 8.58 Å, parallel).", "All of one atom's couplings add up to: Ce +1.21 meV. In such a sum each counts as positive where it favours this order. In the model, parallel spins lie 1.6 meV per spin above this order, with the structure held.", "Cooled in UppASD, the model ends in a spiral or canted state, 0.03 meV per spin below this order. That gain is 4.8% of the cooled state's energy. In that state the Ce–Ce pairs at 4.36 Å that are parallel in this order have a mean cosine of −0.99, and the Ce–Ce pairs at 4.78 Å that are opposed in this order have a mean cosine of +1.00.", "In a classical Monte Carlo (UppASD) the cooled state orders at 2.4 K, against 4.9 K in mean field. That state isn't the collinear order that was calculated. The Curie–Weiss temperature is −8.0 K for these classical spins."]}, "run_times": {"this_property": ["r²SCAN+rVV10 single point, 17 runs (spin-polarised): from 2.0 min (16 atoms, 48 k-points) to 13 min (32 atoms, 40 k-points) on 16 vCPUs, summing to 94 min.", "UppASD, classical Heisenberg Monte Carlo temperature scan with the model's ground state (4 spins and 32 couplings per cell, supercells of some thousands of spins): 30 s on 16 vCPUs (Intel Xeon).", "Together these used 25 vCPU-hours."]}}